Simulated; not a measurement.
{"material": "amorphous Nb₀.₈Ti₀.₂O₂.₄ on monolayer WS₂", "family": "amorphous insulators on monolayer channels", "design": {"channel": "WS2", "host": "Nb", "guest": "Ti", "share": 0.2, "nitrogen": 0}, "what": "one periodic stack of amorphous Nb₀.₈Ti₀.₂O₂.₄ and monolayer WS₂, with two interfaces", "formula": "Nb24Ti6W12H8O76S24", "method": "A stack is periodic, with one perfect trigonal prismatic sheet of 12 formula units between the two faces of a film of the insulator. The film was melted and quenched alone by the learned potential PET-MAD, with every mass set to 25 u, and four hydrogens on each face, which extra anions balance (two H₂O in an oxide). Restraints kept it within 21 Å, the anions apart, and each hydrogen on an anion near its face. That potential, with D3's dispersion, laid the sheet on the film and set the stack's height. Then r²SCAN+rVV10 relaxed its atoms for up to about eight steps at Γ, and r²SCAN at one other k-point lined up the sheet and the film's middle by the potentials at their atoms. The insulator's edges are medians over 6 cells of the glass alone, which PET-MAD quenched and r²SCAN relaxed. They are from PBE0 with 1/ε∞ of exact exchange, in one snapshot of PET-MAD's zero-point and 300 K vibrations. The sheet is cut from the 2H crystal, as r²SCAN+rVV10 relaxes that. Its edges are the free sheet's in HSE06, each moved as spin–orbit coupling moves r²SCAN's. The code is our DFT code, but for the crystal, the spin–orbit shifts and the glass's ε∞, which are VASP's.", "check_against_measurements": {"summary": "This method failed its check, against 20 barriers for holes by photoemission on MoS₂ and WS₂ of one or more layers. A change of insulator was 1.31 eV off (root mean square), where 0.5 was allowed and predicting no change gives 1.28. The values were 1.0 eV off, and the worst, one each of TiO₂ and ZnO, 2.5 eV. Three changes of channel on silica were 0.95 eV off, against 0.57. Six conduction edges by internal photoemission were from 0.4 eV too low to 1.4 eV too high. These figures are from before hydrogen was tethered to the anions in the melt. The channel's gap, which the barrier for electrons subtracts, is unchecked, as are the density, the permittivity and the bonds.", "properties": {}}, "caveats": ["The barriers rest on the dipoles of the film's faces, which the potential and the assumed amount of hydrogen set, and the standard errors leave that out. The potential feels no long-range field, and nothing keeps a film unpolarised. So a stack's barriers are for the film's middle, between faces whose own can differ by 2 eV. An insulator that is grown on a sheet may meet it quite differently, and its screening of the sheet's gap isn't included.", "A stack has a gap if r²SCAN gives it over 0.3 eV at its one k-point. The others are averaged in, and the mean is unsound if they are the majority.", "By our own rule, a cell is partly crystallised if its cations' strongest Bragg peak is over half a perfect crystal's. Glassy ones have 0.15 to 0.4 of it, and some lie between.", "The hybrid's gaps of these glasses can miss those of real films by about 2 eV either way. Silica's is 9.9 eV against a measured 8.9 (Afanas'ev and Stesmans, 2000).", "The quick quench leaves defects in some films, such as molecules of water, or silicon with under four anions."], "this_stack": {"electron_barrier_ev": -0.236, "hole_barrier_ev": 3.441, "r2scan_gap_at_one_k_point_ev": 1.355}, "mean_of_all_stacks": {"electron_barrier_ev": -0.095, "hole_barrier_ev": 3.3, "percent_with_a_gap": 100.0}, "partly_crystallised": false, "strongest_bragg_peak_of_the_cations": 0.212, "closest_pair_across_without_hydrogen": {"atoms": "S–O", "angstrom": 3.16}, "hydrogens_on_no_anion": 0, "oxygens_with_two_or_more_hydrogens": 0, "quench_ps": 14.1, "structure_from_learned_potential": {"lattice_angstrom": [[10.97, 0.0, 0.0], [-5.485, 9.5, 0.0], [0.0, 0.0, 25.598]], "sites_fractional": [["W", 0.1444, 0.6889, 0.052], ["S", 0.8109, 0.357, 0.9912], ["S", 0.8115, 0.3559, 0.1129], ["W", 0.3109, 0.0221, 0.0521], ["S", 0.9773, 0.6888, 0.9911], ["S", 0.9781, 0.6896, 0.1131], ["W", 0.1434, 0.188, 0.0521], ["S", 0.8111, 0.8556, 0.9911], ["S", 0.8117, 0.8571, 0.113], ["W", 0.3109, 0.5226, 0.0516], ["S", 0.9782, 0.189, 0.9908], ["S", 0.9773, 0.1898, 0.1127], ["W", 0.4782, 0.8563, 0.0523], ["S", 0.1446, 0.5224, 0.9905], ["S", 0.1446, 0.522, 0.1129], ["W", 0.4769, 0.3557, 0.0522], ["S", 0.1445, 0.0222, 0.9909], ["S", 0.1447, 0.022, 0.1128], ["W", 0.6442, 0.6895, 0.0523], ["S", 0.3099, 0.354, 0.9914], ["S", 0.3092, 0.3557, 0.1124], ["W", 0.8112, 0.023, 0.0518], ["S", 0.4789, 0.6908, 0.9914], ["S", 0.4769, 0.6886, 0.1129], ["W", 0.6448, 0.1897, 0.0518], ["S", 0.3117, 0.856, 0.9912], ["S", 0.3112, 0.8561, 0.1132], ["W", 0.8112, 0.5229, 0.0523], ["S", 0.4776, 0.1895, 0.9912], ["S", 0.4779, 0.1893, 0.1129], ["W", 0.9781, 0.8557, 0.052], ["S", 0.6439, 0.5224, 0.9914], ["S", 0.6437, 0.5228, 0.1133], ["W", 0.9779, 0.356, 0.0516], ["S", 0.6445, 0.0228, 0.9909], ["S", 0.6451, 0.0238, 0.1128], ["Nb", 0.3957, 0.2519, 0.3829], ["Nb", 0.1911, 0.516, 0.2891], ["O", 0.2875, 0.13, 0.5433], ["Nb", 0.4588, 0.9069, 0.4714], ["O", 0.814, 0.3173, 0.5176], ["Nb", 0.8319, 0.166, 0.4771], ["O", 0.7329, 0.9417, 0.867], ["O", 0.8417, 0.2286, 0.8899], ["O", 0.775, 0.267, 0.4251], ["O", 0.5852, 0.2798, 0.5472], ["O", 0.5069, 0.4895, 0.7981], ["O", 0.7081, 0.585, 0.671], ["O", 0.0516, 0.8385, 0.4531], ["O", 0.2493, 0.3546, 0.3906], ["O", 0.4805, 0.3734, 0.6229], ["O", 0.4704, 0.3612, 0.475], ["O", 0.0423, 0.4445, 0.3443], ["O", 0.6309, 0.8592, 0.2192], ["Nb", 0.6615, 0.6329, 0.3416], ["O", 0.2169, 0.16, 0.3288], ["O", 0.0751, 0.7834, 0.6056], ["O", 0.9505, 0.9697, 0.392], ["O", 0.5364, 0.5901, 0.2734], ["O", 0.2765, 0.7077, 0.4342], ["O", 0.9845, 0.2185, 0.5211], ["Ti", 0.1851, 0.0215, 0.4877], ["O", 0.793, 0.3841, 0.33], ["O", 0.9735, 0.3338, 0.6073], ["O", 0.4178, 0.512, 0.8948], ["O", 0.3042, 0.9323, 0.4796], ["O", 0.2692, 0.3704, 0.5666], ["Nb", 0.0586, 0.6268, 0.6241], ["O", 0.4841, 0.7532, 0.8339], ["O", 0.8541, 0.4952, 0.6047], ["O", 0.768, 0.7232, 0.5057], ["O", 0.7242, 0.0867, 0.5845], ["O", 0.4836, 0.8666, 0.7435], ["O", 0.4445, 0.6023, 0.6574], ["O", 0.69, 0.1225, 0.336], ["O", 0.2179, 0.6905, 0.6756], ["O", 0.7761, 0.9715, 0.4703], ["Nb", 0.6896, 0.5292, 0.8176], ["O", 0.4589, 0.9065, 0.2919], ["O", 0.9652, 0.2225, 0.4191], ["O", 0.2923, 0.0596, 0.2305], ["O", 0.4091, 0.3543, 0.2222], ["O", 0.2015, 0.3658, 0.2695], ["O", 0.7003, 0.275, 0.6603], ["Nb", 0.9378, 0.5605, 0.3172], ["Nb", 0.8814, 0.8704, 0.462], ["O", 0.6359, 0.7888, 0.3309], ["O", 0.487, 0.8603, 0.6396], ["O", 0.0555, 0.5755, 0.2612], ["Nb", 0.431, 0.3164, 0.5519], ["O", 0.7214, 0.4075, 0.8623], ["O", 0.2887, 0.9282, 0.3712], ["O", 0.192, 0.4603, 0.8436], ["O", 0.3322, 0.6144, 0.3412], ["O", 0.6087, 0.0807, 0.4902], ["Nb", 0.4942, 0.0323, 0.3471], ["O", 0.4746, 0.6024, 0.4412], ["Ti", 0.8578, 0.2653, 0.3604], ["O", 0.3336, 0.6503, 0.2401], ["Nb", 0.3901, 0.563, 0.8247], ["O", 0.1547, 0.578, 0.5714], ["Nb", 0.5077, 0.764, 0.2732], ["O", 0.5515, 0.5384, 0.5468], ["O", 0.0836, 0.1189, 0.2151], ["Nb", 0.6045, 0.8925, 0.5868], ["Ti", 0.6432, 0.2981, 0.4746], ["Nb", 0.7953, 0.2965, 0.5936], ["O", 0.5278, 0.4441, 0.3644], ["Nb", 0.5773, 0.5784, 0.6226], ["Nb", 0.8267, 0.8414, 0.8314], ["O", 0.4557, 0.1803, 0.3253], ["O", 0.9571, 0.5548, 0.696], ["O", 0.3282, 0.5783, 0.7538], ["O", 0.8247, 0.6893, 0.784], ["O", 0.6562, 0.1081, 0.8051], ["O", 0.1828, 0.4601, 0.4776], ["O", 0.7352, 0.6931, 0.4096], ["O", 0.0315, 0.6707, 0.3738], ["Nb", 0.7688, 0.4551, 0.6914], ["Nb", 0.787, 0.2839, 0.8354], ["O", 0.7294, 0.4813, 0.4609], ["Ti", 0.6147, 0.9249, 0.7982], ["O", 0.5217, 0.9265, 0.4031], ["O", 0.8147, 0.642, 0.3054], ["O", 0.4883, 0.8076, 0.5265], ["Nb", 0.382, 0.7126, 0.6996], ["Nb", 0.1293, 0.4001, 0.5476], ["O", 0.9501, 0.3843, 0.7956], ["O", 0.9564, 0.1751, 0.3238], ["Nb", 0.2994, 0.5387, 0.4174], ["O", 0.5051, 0.1882, 0.4189], ["O", 0.7159, 0.665, 0.8715], ["O", 0.704, 0.4063, 0.7598], ["O", 0.9997, 0.9452, 0.8484], ["O", 0.7494, 0.8981, 0.7715], ["Nb", 0.0631, 0.1543, 0.3728], ["O", 0.6841, 0.7835, 0.6036], ["Ti", 0.6227, 0.5656, 0.4728], ["O", 0.2295, 0.1329, 0.4301], ["O", 0.0159, 0.0005, 0.508], ["Nb", 0.2355, 0.1914, 0.2512], ["Ti", 0.1756, 0.7977, 0.4151], ["H", 0.473, 0.3331, 0.2039], ["H", 0.7096, 0.8663, 0.1995], ["H", 0.4855, 0.5017, 0.2523], ["H", 0.3697, 0.0526, 0.2446], ["H", 0.1681, 0.4223, 0.8784], ["H", 0.0467, 0.4153, 0.8078], ["H", 0.5142, 0.556, 0.9069], ["H", 0.7868, 0.0359, 0.8821]]}, "structure_after_r2scan": {"lattice_angstrom": [[10.97, 0.0, 0.0], [-5.485, 9.5, 0.0], [0.0, 0.0, 25.598]], "sites_fractional": [["W", 0.1206, 0.693, 0.0521], ["S", 0.7873, 0.3604, 0.991], ["S", 0.7878, 0.3602, 0.1137], ["W", 0.2869, 0.026, 0.0522], ["S", 0.9536, 0.6931, 0.9908], ["S", 0.9543, 0.693, 0.1136], ["W", 0.1203, 0.1924, 0.0525], ["S", 0.7875, 0.86, 0.9912], ["S", 0.7874, 0.86, 0.1135], ["W", 0.287, 0.5264, 0.052], ["S", 0.9543, 0.1926, 0.991], ["S", 0.9539, 0.1934, 0.1138], ["W", 0.454, 0.8601, 0.0523], ["S", 0.1204, 0.5262, 0.9906], ["S", 0.1206, 0.5264, 0.1134], ["W", 0.4533, 0.36, 0.0524], ["S", 0.1206, 0.0263, 0.9908], ["S", 0.1212, 0.026, 0.1136], ["W", 0.62, 0.693, 0.0523], ["S", 0.2863, 0.3587, 0.991], ["S", 0.2863, 0.36, 0.1136], ["W", 0.7873, 0.027, 0.0524], ["S", 0.4542, 0.694, 0.9909], ["S", 0.4529, 0.6927, 0.1135], ["W", 0.6212, 0.1937, 0.0523], ["S", 0.2873, 0.8599, 0.9908], ["S", 0.287, 0.8594, 0.1136], ["W", 0.7872, 0.5266, 0.0524], ["S", 0.454, 0.1935, 0.9911], ["S", 0.454, 0.1931, 0.1134], ["W", 0.9546, 0.8599, 0.0523], ["S", 0.6201, 0.5262, 0.9911], ["S", 0.6203, 0.5266, 0.1138], ["W", 0.9539, 0.3596, 0.0521], ["S", 0.6208, 0.027, 0.991], ["S", 0.6205, 0.0268, 0.1137], ["Nb", 0.3969, 0.2309, 0.3962], ["Nb", 0.1842, 0.4824, 0.2929], ["O", 0.3043, 0.1301, 0.5519], ["Nb", 0.4551, 0.8856, 0.4708], ["O", 0.8325, 0.3184, 0.5172], ["Nb", 0.8469, 0.1536, 0.4899], ["O", 0.7104, 0.9604, 0.8671], ["O", 0.8458, 0.2534, 0.8824], ["O", 0.7631, 0.2156, 0.4331], ["O", 0.6035, 0.2772, 0.5503], ["O", 0.5225, 0.5323, 0.7871], ["O", 0.7466, 0.6306, 0.6548], ["O", 0.0528, 0.8209, 0.4584], ["O", 0.2537, 0.3327, 0.3996], ["O", 0.5169, 0.3976, 0.6225], ["O", 0.4797, 0.3375, 0.4745], ["O", 0.0503, 0.4264, 0.3537], ["O", 0.6181, 0.8281, 0.226], ["Nb", 0.6564, 0.6077, 0.3442], ["O", 0.223, 0.1371, 0.3413], ["O", 0.1088, 0.8126, 0.5791], ["O", 0.9532, 0.9552, 0.4016], ["O", 0.5318, 0.5617, 0.2786], ["O", 0.2875, 0.7022, 0.4337], ["O", 0.0167, 0.2224, 0.5256], ["Ti", 0.1906, 0.9981, 0.5036], ["O", 0.8004, 0.3747, 0.3492], ["O", 0.0043, 0.3511, 0.6095], ["O", 0.4068, 0.5321, 0.8818], ["O", 0.3026, 0.9105, 0.4866], ["O", 0.2929, 0.3755, 0.5699], ["Nb", 0.0877, 0.6641, 0.6114], ["O", 0.4728, 0.773, 0.8226], ["O", 0.8853, 0.5125, 0.595], ["O", 0.7828, 0.6885, 0.5063], ["O", 0.7792, 0.1097, 0.5772], ["O", 0.5051, 0.899, 0.731], ["O", 0.4746, 0.6362, 0.6483], ["O", 0.6995, 0.1188, 0.3352], ["O", 0.2482, 0.746, 0.6611], ["O", 0.7831, 0.955, 0.4862], ["Nb", 0.7029, 0.5713, 0.8121], ["O", 0.4579, 0.887, 0.2988], ["O", 0.9741, 0.2088, 0.4278], ["O", 0.2894, 0.0198, 0.2407], ["O", 0.4041, 0.3188, 0.2276], ["O", 0.202, 0.3337, 0.28], ["O", 0.735, 0.3056, 0.6589], ["Nb", 0.9369, 0.5394, 0.322], ["Nb", 0.8908, 0.8526, 0.4698], ["O", 0.627, 0.7618, 0.336], ["O", 0.5215, 0.8921, 0.6236], ["O", 0.0358, 0.5238, 0.2651], ["Nb", 0.4518, 0.317, 0.5563], ["O", 0.7351, 0.4406, 0.8506], ["O", 0.3013, 0.9252, 0.379], ["O", 0.1877, 0.4543, 0.8226], ["O", 0.3327, 0.5931, 0.3434], ["O", 0.6057, 0.0463, 0.5056], ["Nb", 0.5072, 0.0279, 0.3507], ["O", 0.4772, 0.5836, 0.4411], ["Ti", 0.8644, 0.2467, 0.3691], ["O", 0.3236, 0.62, 0.2453], ["Nb", 0.3876, 0.5825, 0.8112], ["O", 0.1779, 0.5899, 0.5688], ["Nb", 0.4953, 0.7381, 0.2799], ["O", 0.5535, 0.5297, 0.5394], ["O", 0.0833, 0.0824, 0.232], ["Nb", 0.6287, 0.9179, 0.568], ["Ti", 0.6525, 0.2786, 0.4774], ["Nb", 0.8251, 0.3104, 0.5951], ["O", 0.532, 0.4256, 0.3743], ["Nb", 0.6001, 0.6067, 0.6115], ["Nb", 0.8235, 0.8756, 0.8356], ["O", 0.464, 0.1728, 0.3334], ["O", 0.987, 0.6075, 0.6849], ["O", 0.3387, 0.613, 0.7389], ["O", 0.8431, 0.7396, 0.7857], ["O", 0.6454, 0.1308, 0.8016], ["O", 0.1884, 0.46, 0.4795], ["O", 0.7401, 0.6802, 0.4114], ["O", 0.0505, 0.6702, 0.3703], ["Nb", 0.7984, 0.4981, 0.6811], ["Nb", 0.7892, 0.3052, 0.828], ["O", 0.7368, 0.4556, 0.4565], ["Ti", 0.6127, 0.95, 0.7941], ["O", 0.5436, 0.927, 0.4062], ["O", 0.8105, 0.6144, 0.309], ["O", 0.484, 0.7777, 0.52], ["Nb", 0.4058, 0.751, 0.6867], ["Nb", 0.1537, 0.4061, 0.5509], ["O", 0.9415, 0.3867, 0.7815], ["O", 0.9587, 0.1572, 0.3319], ["Nb", 0.3021, 0.5232, 0.419], ["O", 0.5094, 0.1573, 0.4256], ["O", 0.7095, 0.6888, 0.8692], ["O", 0.7288, 0.4694, 0.7476], ["O", 0.9892, 0.9839, 0.859], ["O", 0.7577, 0.9346, 0.7724], ["Nb", 0.0672, 0.1389, 0.381], ["O", 0.7002, 0.8012, 0.5862], ["Ti", 0.6333, 0.5452, 0.4675], ["O", 0.2368, 0.1101, 0.444], ["O", 0.0186, 0.9774, 0.5189], ["Nb", 0.2428, 0.158, 0.2621], ["Ti", 0.1798, 0.7892, 0.4185], ["H", 0.4482, 0.3036, 0.1977], ["H", 0.6949, 0.8497, 0.2022], ["H", 0.4843, 0.4741, 0.2573], ["H", 0.3752, 0.0171, 0.2441], ["H", 0.1661, 0.4073, 0.8561], ["H", 0.0388, 0.4111, 0.7912], ["H", 0.4963, 0.5806, 0.8997], ["H", 0.7646, 0.0564, 0.8811]]}, "definitions": "The barrier for holes is the channel's valence edge less the insulator's, and that for electrons is the insulator's conduction edge less the channel's. By our own rule, the glass's valence edge passes over one filled level for every 20 anions, which in oxides usually puts it 0.2 to 0.7 eV under the highest, and with nitrogen can put it further. Its conduction edge passes over up to as many empty levels that are spread over fewer than ten atoms.", "run_times": ["r²SCAN and HSE06 on the channel in our DFT code, 2 runs (3 to 12 atoms): 22 to 28 s each on 16 vCPUs (AMD EPYC, Intel Xeon).", "melt, quench and vibrations of the glass with PET-MAD, 6 runs (102 atoms): 1,759 to 2,333 s each on 4 vCPUs (AMD EPYC).", "r²SCAN relaxation of the glass in our DFT code, 6 runs (102 atoms): 398 to 823 s each on 16 vCPUs (AMD EPYC).", "levels of the glass in our DFT code, once with HSE06 and twice with dielectric-dependent PBE0, 6 runs (102 atoms): 441 to 710 s each on 16 vCPUs (AMD EPYC).", "melt and quench of the film with PET-MAD, 16 runs (114 atoms): 836 to 2,286 s each on 4 vCPUs (AMD EPYC, Intel Xeon).", "relaxation of the sheet on the film with PET-MAD and D3, 16 runs (150 atoms): 235 to 990 s each on 4 vCPUs (AMD EPYC, Intel Xeon).", "r²SCAN+rVV10 relaxation of the stack in our DFT code, 16 runs (150 atoms): 60 to 110 s each on 16 vCPUs (AMD EPYC)."]}